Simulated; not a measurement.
{"formula": "Ba6Ag2As", "space_group": "P2_1/c", "property": "Bader charges", "method": {"name": "r²SCAN, with Bader's analysis of the density", "program": "our DFT code", "known_error": "In our tests on over 100 crystals, our DFT code's and VASP's mean charges of an element differed by 0.01 e in the median, and by about 0.3 e at most, in perchlorates, where our DFT code's match a calculation with all the electrons."}, "notes": ["Sites are numbered by element in the order of the structure's list, and are given only where an element's atoms differ by 0.05 e or more.", "A Bader charge is not an oxidation state: in a salt it's usually smaller, and in an alloy it also counts how the atoms share the space.", "Our own script averages the atoms' charges, and gives any maximum of the density on a bond between two like atoms of a non-metal or metalloid to those atoms.", "Electrons between the atoms, as in an electride, count as an atom's unless the density has a maximum there."], "caution": "The crystal's structure or ground state is in some doubt; see the notes after the results.", "structure": {"cell": {"a": 8.113, "b": 8.785, "c": 14.355, "beta": 120.85}, "sites": [["Ba", "4e", 0.0798, 0.0622, 0.2382], ["Ba", "4e", 0.2506, 0.6915, 0.078], ["Ba", "4e", 0.3872, 0.1824, 0.0697], ["Ag", "4e", 0.318, 0.1033, 0.7665], ["As", "2a", 0, 0, 0]], "relaxed_in": "r²SCAN", "starting_structure": "a calculated one from the Alexandria database"}, "values": {"mean_charges_e": {"Ba": 0.89, "Ag": -1.7, "As": -1.95}, "charges_of_unlike_sites_e": {"Ba1": 0.81, "Ba2": 0.87, "Ba3": 1.0}, "mean_basin_volumes_Å3": {"Ba": 45.6, "Ag": 59.4, "As": 46.5}}, "ground_state": {"method": "r²SCAN", "program": "our DFT code", "energy_above_hull_meV_per_atom": 71, "magnetic_order": "none", "kind_of_order_is_decided_in_this_method": false}, "notes_on_the_results": {"notes": ["The remaining notes are on the crystal's structure and ground state.", "A rougher run with a net moment of 2 μB held in the primitive cell lay 9.5 meV per atom lower, so a state with moments probably lies lower."]}, "run_times": {"this_property": ["Our DFT code, r²SCAN single point with Bader charges (18 atoms, 96 k-points): 35 s on 16 vCPUs (Intel Xeon)."]}}